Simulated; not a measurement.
{"formula": "Mn2Sc2O7", "space_group": "Fd-3m", "property": "magnetocrystalline anisotropy and orbital moments", "method": {"name": "r²SCAN with spin–orbit coupling, by second variation with a local stand-in for r²SCAN's exchange–correlation kernel in the spins' response", "program": "dft", "known_error": "We haven't tested its orbital moments against measurements."}, "notes": ["The crystal and its order are cubic, so to second order in the coupling no direction is favoured. The fourth-order constant that is left isn't calculated.", "Orbital moments are means over a site's atoms, within atomic spheres, in second variation, and positive where parallel to the atom's spin.", "The finest k-mesh has 64 points, with 126 empty bands and a smearing of 0.05 eV.", "The remaining notes are on the crystal's structure and ground state.", "In our tests on oxides, the gap in r²SCAN with a U missed measured ones by 0.5 eV on average, and was about as often too wide as too narrow.", "r²SCAN+U can choose the wrong magnetic order, or give one to a crystal that really has none."], "values": {"anisotropy_constant_MJ_per_m3": null, "spin_magnetisation_T": 0.63, "orbital_moments_μB": {"spins along a": {"Mn": -0.014}}}, "structure": {"origin_choice": 2, "cell": {"a": 9.59}, "sites": [["Mn", "16c", 0, 0, 0], ["Sc", "16d", 0.5, 0.5, 0.5], ["O", "8b", 0.375, 0.375, 0.375], ["O", "48f", 0.3351, 0.125, 0.125]], "relaxed_in": "r²SCAN+U (U = 1.7 eV on Mn)", "starting_structure": "a calculated one from the Materials Project"}, "ground_state": {"method": "r²SCAN+U", "program": "dft", "energy_above_hull_meV_per_atom": 0, "magnetic_order": "ferromagnetic"}, "notes_on_the_results": {"notes": ["Spin–orbit coupling is added to the collinear state by second variation. In r²SCAN the spin moments within atomic spheres are Mn 2.55 μB. This calculation leaves out the U, so its moments and gap differ from the ground state's. Without spin–orbit coupling, and on a rough k-mesh, the gap is about 2.0 eV."]}, "run_times": {"this_property": ["r²SCAN single point with force-theorem magnetic anisotropy (22 atoms, 4×4×4 k-mesh, spin-polarised): 32 s on 4 vCPUs (AMD EPYC)."]}}